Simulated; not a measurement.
{"step": "CH3CH(CH3)NH2* → CH3CH(CH2)NH2* + H*", "face": "NiAl(100)", "about": "Part of a network of reactions for the thermal atomic layer deposition of NiAl on itself. The slab was cut from the crystal at rev-vdW-DF2's lattice (a = 2.881 Å), and is 8.6 Å thick, with its lowest 57% of atoms held and Al outermost. In rev-vdW-DF2 its surface energy is 26% above that of the lowest face that was tried, (110), at chemical potentials midway between those of the film's equilibria with its two neighbouring solids. In rev-vdW-DF2's tests of this slab with Cl, CO and an adatom, a finer k-mesh than the energies' moved an energy of adsorption by up to 0.02 eV (1.4%), a wider cell (where the site was the same) by 0.007 eV (0.4%), and more held layers by 0.03 eV (1.9%), where the percentages are of those energies' mean size.", "method": "Plane-wave PAW DFT in our DFT code. rev-vdW-DF2 made the structures and vibrations, from starts that learned potentials proposed, and r²SCAN+rVV10, optB88-vdW and RPBE are single points on those structures. optB88-vdW is close kin to rev-vdW-DF2, so their agreement shows little, and RPBE has no dispersion, so it binds large fragments too weakly. A star marks what is adsorbed. Each fragment is alone in its cell on a clean face, where a film that grows is crowded and rough. Energies are electronic, with no zero-point energy unless they say so. The slab is Al48Ni36, with its lowest 48 atoms held, in a cell of 1.00 nm² by 27.5 Å, with a dipole correction. Its k-mesh is 2×2 shifted for structures and 3×3 shifted for energies, which are extrapolated from a Gaussian smearing of 0.2 eV. Each energy had a search for lower electronic states. rev-vdW-DF2's also tested for a magnet, and the other methods have spin only where it found one. Wavenumbers are with the slab held still, so by the reduced mass the stretch of a bond to one of its atoms is too low, by up to about half where that atom is much the lighter. Reactants and products are each at their lowest found, and apart, from runs that aren't among those timed here. Free molecules and solids were relaxed in rev-vdW-DF2 too, in cells and meshes of their own, and each method has one cutoff for them and the slab. Atoms count as bonded within 1.22 times the sum of their covalent radii plus 0.1 Å, and hollows of different stacking aren't told apart.", "search": "The learned potential PET-MAD began 18 scans and 40 guesses with the bonds half made, and refined the lowest, which it also tried at 24 other places. Another learned potential climbed from 32 copies of the lowest tops. DFT tried 3 of the lowest paths, and a lower one may exist. Moves between sites and conformers are taken to be faster than the step. One calculator jumped between all these structures, which is the likely cause of any warning on its trajectory's energy.", "known_errors": ["Against 15 barriers of small molecules on Ru, Rh, Ir and NiAl, derived from measurements (three are those of functionals that match molecular beams, one of them RPBE), the mean absolute error was 0.41 eV (46% of the mean size) in rev-vdW-DF2, 0.50 (55%) in r²SCAN+rVV10, 0.35 (39%) in optB88-vdW and 0.16 (18%) in RPBE. On average rev-vdW-DF2 put the 7 from the gas 0.56 eV (77%) too low, the 5 splittings on the surface 0.29 eV (31%) too low and the 3 recombinations 0.28 eV (22%) too high. In rev-vdW-DF2, 29 differences between them of over 0.2 eV (0.87 on average) were 58% off, and 86% had the right sign. So rev-vdW-DF2 missed our pass mark (0.2 eV and 25%, with differences under 50% off and 85% right in sign). RPBE met it. Trends between faces are barely tested. No measured case had a halogen, a precursor or a large ligand, or was on Mo or a silicide.", "A random 162 steps were searched again on PET-MAD alone, about three times as hard and from another seed. In rev-vdW-DF2 its top was over 0.1 eV lower (about 14% of a typical barrier) in 24, and that much higher in 11. Only 10 of the lower ones were converged saddles that lead to the products, and those were at most 0.5 eV lower.", "As a test of the program alone, VASP made r²SCAN+rVV10 single points on the same structures for 1099 steps of smaller fragments without spin. Its barriers differed from our DFT code's by a mean 0.004 eV (0.6% of their mean size), and by at most 0.03."], "outcome": "The top is a saddle that was converged on DFT's forces, with a negative curvature along its mode. DFT relaxations from its two sides gave the structures before and after it. Those could stop at 0.05 eV/Å, so either may be a shelf and no true minimum.", "top_above_the_reactants_eV": {"rev-vdW-DF2": 1.0, "r²SCAN+rVV10": 1.0, "optB88-vdW": 1.06, "RPBE": 1.23, "range": "0.23 eV, 21% of their mean size (0.06 eV without RPBE)"}, "top_above_the_free_molecule_eV": {"rev-vdW-DF2": -0.51, "r²SCAN+rVV10": -0.62, "optB88-vdW": -0.5, "RPBE": 0.41, "range": "1.03 eV, 202% of their mean size (0.12 eV without RPBE)", "signs": "differ, but only by RPBE's"}, "reaction_energy_eV": {"rev-vdW-DF2": -0.78, "r²SCAN+rVV10": -0.88, "optB88-vdW": -0.85, "RPBE": -0.58, "range": "0.30 eV, 39% of their mean size (0.10 eV without RPBE)", "signs": "agree"}, "rates": {"about": "By transition-state theory, at kT/h over the highest in free energy of the top and the two sides, with no tunnelling, diffusion or count of equivalent paths. Where two fragments meet, a constant is per site, and is to be multiplied by both coverages. The adsorbate's atoms vibrate harmonically on a rigid slab, with imaginary modes and those under 50 cm⁻¹ raised to that, which understates the entropy of what is loosely bound.", "°C": [200, 300, 400], "forward": {"rev-vdW-DF2_zero_point_change_to_the_top_eV": -0.19, "rev-vdW-DF2_prefactor_over_the_top_at_300_°C_per_s": "6.2e+11", "log10_rate_constant_per_s": {"rev-vdW-DF2": [3.1, 4.7, 5.8], "r²SCAN+rVV10": [3.1, 4.7, 5.8], "optB88-vdW": [2.5, 4.1, 5.3], "RPBE": [0.6, 2.6, 4.0], "range": [2.5, 2.1, 1.8], "range_without_RPBE": [0.6, 0.6, 0.5]}}, "backward": {"rev-vdW-DF2_zero_point_change_to_the_top_eV": -0.05, "rev-vdW-DF2_prefactor_over_the_top_at_300_°C_per_s": "8.5e+12", "log10_rate_constant_per_s": {"rev-vdW-DF2": [-5.6, -2.3, -0.1], "r²SCAN+rVV10": [-6.6, -3.2, -0.8], "optB88-vdW": [-6.9, -3.4, -1.0], "RPBE": [-5.9, -2.6, -0.2], "range": [1.3, 1.1, 0.9], "range_without_RPBE": [1.3, 1.1, 0.9]}}, "from_the_gas": {"about": "Of an ideal gas that is trapped at every collision, and then either leaves or takes this step, on 15 sites a nm².", "collisions_per_site_and_s_at_10_Pa": [11000.0, 9500.0, 8800.0], "log10_chance_per_collision": {"rev-vdW-DF2": [0.0, -0.2, -0.5], "r²SCAN+rVV10": [0.0, 0.0, -0.1], "optB88-vdW": [0.0, -0.2, -0.6], "RPBE": [-8.4, -7.8, -7.3], "range": [8.4, 7.8, 7.2], "range_without_RPBE": [0.0, 0.2, 0.5]}}}, "in_rev-vdW-DF2": {"apart": {"CH3CH(CH3)NH2*": "N to 1 Al", "CH3CH(CH2)NH2*": "C to 1 Al; N to 1 Al", "H*": "H to 1 Al"}, "along_the_path": {"before": {"eV_against_the_top_on_the_structures_mesh": -1.01, "parting_C1–H2_Å": 1.1, "bonded": "N to 1 Al"}, "top": {"eV_against_the_top_on_the_structures_mesh": 0.0, "parting_C1–H2_Å": 1.43, "bonded": "C to 1 Al; H to 2 Al; N to 1 Al"}, "after": {"eV_against_the_top_on_the_structures_mesh": -1.72, "parting_C1–H2_Å": 3.07, "bonded": "C to 1 Al; H to 1 Al; N to 1 Al"}}, "at_the_top": {"bonds_to_the_slab_Å": {"C1–Al(s)": [2.26], "H2–Al(s)": [1.91, 2.01], "N11–Al(s)": [2.04]}, "own_bonds_Å": {"C1–C5": 1.52, "C5–C7": 1.53, "C5–N11": 1.5}, "bader_charge_e": -0.79, "bader_charges_e": {"C1": -0.41, "C5": 0.3, "C7": 0.02, "N11": -1.2}, "work_function_eV": {"clean": 4.22, "with_it": 3.3}, "largest_move_of_a_slab_atom_Å": 0.11, "wavenumbers_cm-1": "1307i 51 104 130 192 218 235 267 388 462 520 594 638 801 832 922 958 1034 1041 1064 1107 1180 1221 1256 1320 1352 1363 1394 1438 1447 1540 2737 2854 2933 2988 2999 3020 3222 3310", "structure_Å": "C1 0.00 0.00 2.22; H2 0.80 -0.84 1.39; H3 -0.96 0.56 2.13; H4 -0.21 -0.84 2.90; C5 1.09 0.91 2.78; H6 2.07 0.45 2.56; C7 0.96 1.15 4.28; H8 0.00 1.62 4.53; H9 1.78 1.79 4.65; H10 1.02 0.19 4.82; N11 1.10 2.22 2.04; H12 0.24 2.74 2.26; H13 1.88 2.79 2.39; Al(s) -0.32 -0.18 -0.01; Al(s) 2.04 -1.72 0.08; Al(s) 1.23 2.23 0.00"}}, "notes": ["No barrier was sought between the gas and its adsorbed state."], "run_times": ["a search for a fragment's poses with the learned potential PET-MAD (97 atoms): 669 s on 16 vCPUs (AMD EPYC).", "a search for a step's saddles with the learned potential PET-MAD (97 atoms): 1,037 s on 16 vCPUs (AMD EPYC).", "rev-vdW-DF2 search for a saddle and its ends in our DFT code, with the learned potential PET-MAD choosing the steps (97 atoms): 845 s on 16 vCPUs (AMD EPYC).", "rev-vdW-DF2 relaxation of a slab in our DFT code (84 atoms): 53 s on 16 vCPUs (Intel Xeon).", "rev-vdW-DF2 single point on a slab in our DFT code, with a search for lower electronic states, 3 runs (84 to 97 atoms): 37 to 520 s each on 16 vCPUs (AMD EPYC, Intel Xeon).", "r²SCAN+rVV10 single point on a slab in our DFT code, with a search for lower electronic states, 2 runs (84 to 97 atoms): 130 to 142 s each on 16 vCPUs (AMD EPYC).", "optB88-vdW single point on a slab in our DFT code, with a search for lower electronic states, 2 runs (84 to 97 atoms): 62 to 73 s each on 16 vCPUs (Intel Xeon).", "RPBE single point on a slab in our DFT code, with a search for lower electronic states, 2 runs (84 to 97 atoms): 29 to 44 s each on 16 vCPUs (AMD EPYC, Intel Xeon).", "searches for saddles and their ends with a learned potential, and not DFT (97 atoms): 15 s on one shared H100.", "rev-vdW-DF2 force constants of an adsorbate by finite differences in our DFT code, 3 runs (97 atoms): 430 to 897 s each on 16 vCPUs (Intel Xeon)."]}